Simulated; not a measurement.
{"formula": "V12Cr", "space_group": "R-3m", "property": "orbital make-up of the electronic states", "method": {"name": "r²SCAN, with Löwdin's projections of the states", "program": "our DFT code", "known_error": "In our tests on 61 crystals, our DFT code and VASP agreed within 0.05 eV on a centre and 1 point on a share nine times in ten, but another choice of orbitals often changes a share by 10 to 60% of itself, and typically moves a centre by 0.1 eV, or by 0.3 for an early metal's d and 0.7 for a metal's p."}, "notes": ["Our DFT code projects the states on free atoms' orbitals, made orthogonal by Löwdin's method, and our own script averages over energy, so counts and shares are approximate.", "A shell's centre is the mean energy of the middle 80% of its filled states, over all its element's atoms, and its marks are the means around their 10% and 90% points. Its count includes its share of the bonds, so a formally empty shell has one too.", "Energies are from the Fermi level, and states are counted down to −17 eV. A shell may have gaps between its marks, so its centre is a mean and needn't be a level. Weight in a distant band can pull a mark far out, and the centre too.", "Densities of states are of both spins, and are converged to about 5%, except beside narrow peaks and in dips. Those at the Fermi level are averaged over about 0.1 eV, so beside a steep edge they take in its tail.", "The rest of the states lies in shells that aren't named, such as most elements' outer s, or in no orbital, as between the atoms. Most metals' empty p shells aren't projected on, so their neighbours' counts and shares take in part of that weight.", "The remaining notes are on the crystal's structure and ground state.", "r²SCAN puts the magnetic metals Cr, Fe and Co too low in energy beside many of their compounds, so one that has been made can seem unstable, most of all where that element is among its competing phases.", "r²SCAN can give a metal moments that are too large, or that the real one lacks, and can choose the wrong order."], "structure": {"cell": {"a": 4.888, "c": 25.739}, "sites": [["V", "6c", 0, 0, 0.1673], ["V", "6c", 0, 0, 0.3516], ["V", "6c", 0, 0, 0.4558], ["V", "18h", 0.1652, 0.8348, 0.7411], ["Cr", "3a", 0, 0, 0]], "relaxed_in": "r²SCAN", "starting_structure": "a calculated one from the Open Quantum Materials Database"}, "values": {"filled_shells": {"V 3d": {"electrons_per_atom": 4.0, "centre_eV": -1.44, "lower_mark_eV": -3.0, "upper_mark_eV": -0.4}, "Cr 3d": {"electrons_per_atom": 5.3, "centre_eV": -1.71, "lower_mark_eV": -3.2, "upper_mark_eV": -0.7}}, "states_at_the_fermi_level_per_eV_per_atom": 0.69, "mean_states_per_eV_per_atom_in_ranges_from_the_fermi_level": {"−1.5 to 0 eV": 1.73, "−0.3 to 0 eV": 0.88, "0 to 0.3 eV": 0.6, "0 to 1.5 eV": 1.09}, "shares_at_the_fermi_level_percent": {"V 3d": 84, "Cr 3d": 4, "the rest": 13}, "states_at_the_fermi_level_per_eV_per_atom_of_its_element": {"V 3d": 0.62, "Cr 3d": 0.32}}, "ground_state": {"method": "r²SCAN", "program": "our DFT code", "energy_above_hull_meV_per_atom": 90, "magnetic_order": "ferrimagnetic"}, "notes_on_the_results": {"notes": ["Within 1.5 eV of the Fermi level the density of states, per eV and atom and averaged over about 0.1 eV, is highest (2.49) at −0.85 eV. It stays above half of that from −1.73 to −0.33 eV, which reaches beyond those 1.5 eV. Within 1.5 eV of the Fermi level it is lowest (0.57) at +0.30 eV.", "The remaining notes are on the crystal's structure and ground state.", "Another structure of this formula, one from our own calculations in space group I4/m, lies 83 meV per atom below the crystal."]}, "run_times": {"this_property": ["Our DFT code, r²SCAN single point with density of states (13 atoms, 9×9×9 k-mesh, 16×16×16 k-mesh for the density of states, spin-polarised): 73 s on 16 vCPUs (AMD EPYC)."]}}